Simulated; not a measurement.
{"formula": "Mg3AuGa3Ge2", "space_group": "P-62m", "property": "orbital make-up of the electronic states", "method": {"name": "r²SCAN, with Löwdin's projections of the states", "program": "our DFT code", "known_error": "In our tests on 61 crystals, our DFT code and VASP agreed within 0.05 eV on a centre and 1 point on a share nine times in ten, but another choice of orbitals often changes a share by 10 to 60% of itself, and typically moves a centre by 0.1 eV, or by 0.3 for an early metal's d and 0.7 for a metal's p."}, "notes": ["Our DFT code projects the states on free atoms' orbitals, made orthogonal by Löwdin's method, and our own script averages over energy, so counts and shares are approximate.", "A shell's centre is the mean energy of the middle 80% of its filled states, over all its element's atoms, and its marks are the means around their 10% and 90% points. Its count includes its share of the bonds, so a formally empty shell has one too.", "Energies are from the Fermi level, and states are counted down to −12 eV, or −17 for Ga 4s, Ga 4p, Ge 4s and Ge 4p. A shell may have gaps between its marks, so its centre is a mean and needn't be a level. Weight in a distant band can pull a mark far out, and the centre too.", "Densities of states are of both spins, and are converged to about 5%, except beside narrow peaks and in dips. Those at the Fermi level are averaged over about 0.1 eV, so beside a steep edge they take in its tail.", "The rest of the states lies in shells that aren't named, such as most elements' outer s, or in no orbital, as between the atoms. Most metals' empty p shells aren't projected on, so their neighbours' counts and shares take in part of that weight.", "These states are calculated without spin–orbit coupling, which would split Au 5d."], "values": {"filled_shells": {"Au 5d": {"electrons_per_atom": 9.5, "centre_eV": -6.0, "lower_mark_eV": -7.0, "upper_mark_eV": -4.7}, "Ga 4s": {"electrons_per_atom": 1.3, "centre_eV": -6.8, "lower_mark_eV": -10.8, "upper_mark_eV": -1.5}, "Ga 4p": {"electrons_per_atom": 2.5, "centre_eV": -4.34, "lower_mark_eV": -9.5, "upper_mark_eV": -1.0}, "Ge 4s": {"electrons_per_atom": 1.5, "centre_eV": -8.99, "lower_mark_eV": -11.3, "upper_mark_eV": -3.7}, "Ge 4p": {"electrons_per_atom": 3.6, "centre_eV": -3.39, "lower_mark_eV": -7.3, "upper_mark_eV": -0.9}}, "states_at_the_fermi_level_per_eV_per_atom": 0.23, "mean_states_per_eV_per_atom_in_ranges_from_the_fermi_level": {"−1.5 to 0 eV": 0.27, "−0.3 to 0 eV": 0.23, "0 to 0.3 eV": 0.22, "0 to 1.5 eV": 0.31}, "shares_at_the_fermi_level_percent": {"Ga 4p": 28, "Ge 4p": 24, "Ga 4s": 20, "Au 5d": 5, "Ge 4s": 3, "the rest": 21}, "states_at_the_fermi_level_per_eV_per_atom_of_its_element": {"Au 5d": 0.098, "Ga 4s": 0.14, "Ga 4p": 0.19, "Ge 4s": 0.033, "Ge 4p": 0.25}}, "structure": {"cell": {"a": 6.798, "c": 4.1}, "sites": [["Mg", "3f", 0.4055, 0, 0], ["Au", "1a", 0, 0, 0], ["Ga", "3g", 0.7471, 0, 0.5], ["Ge", "2d", "1/3", "2/3", 0.5]], "relaxed_in": "r²SCAN", "starting_structure": "a calculated one from the Alexandria database"}, "ground_state": {"method": "r²SCAN", "program": "our DFT code", "energy_above_hull_meV_per_atom": 40, "magnetic_order": "none"}, "notes_on_the_results": {"notes": ["Within 1.5 eV of the Fermi level the density of states, per eV and atom and averaged over about 0.1 eV, is highest (0.40) at +0.95 eV. Within 1.5 eV of the Fermi level it is lowest (0.17) at −0.45 eV."]}, "run_times": {"this_property": ["Our DFT code, r²SCAN single point with density of states (9 atoms, 324 k-points, 1,936-point k-mesh for the density of states): 74 s on 4 vCPUs (AMD EPYC)."]}}